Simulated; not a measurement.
{"formula": "Mn2Sb", "space_group": "P4/nmm", "property": "electric field gradients and quadrupole couplings", "method": {"name": "r²SCAN", "program": "dft", "known_error": "In our tests on 74 crystals, none a known magnet or with a U, 83 quadrupole couplings lay typically 10% from the measured ones, but small ones can be far off, and in four salts with nearly degenerate d orbitals Fe's Mössbauer splittings were mostly 1.6 to 3 times too large."}, "notes": ["The gradients are for atoms at rest. Vzz is the tensor's principal value of largest size. A coupling is the size of eQVzz/h, for the isotope's tabulated quadrupole moment Q (Stone, IAEA, INDC(NDS)-0833, 2021). A site's number counts its element's sites in the structure's order.", "Spin–orbit coupling is left out, which can move the gradients at and beside Sb. In our tests it moved some heavy elements' by next to nothing, and Bi's in Bi₂Se₃ by over half.", "The gradients are those of the magnetic state, whose order, uneven filling of the orbitals or slight distortion can give a site a gradient or an asymmetry that the structure's symmetry forbids. Where it makes a site's atoms differ, the largest is given. An NQR line leaves out the hyperfine field of that order, which would split it.", "The remaining notes are on the crystal's structure and ground state.", "r²SCAN can give a metal moments that are too large, or that the real one lacks, and can choose the wrong order.", "r²SCAN's large moments on Mn made several metals' volumes over 5% too large in our tests."], "caution": "Some of these results are doubtful; see the notes after them.", "structure": {"origin_choice": 2, "cell": {"a": 4.168, "c": 6.507}, "sites": [["Mn", "2a", 0.75, 0.25, 0], ["Mn", "2c", 0.25, 0.25, 0.2885], ["Sb", "2c", 0.25, 0.25, 0.7203]], "relaxed_in": "r²SCAN", "starting_structure": "a measured one from the Crystallography Open Database"}, "values": {"sites": {"Mn1": {"Vzz_1e21_V_per_m2": 2.95, "asymmetry": 0.0, "isotope": "55Mn", "quadrupole_coupling_size_MHz": 23.6, "highest_NQR_line_MHz": 7.07}, "Mn2": {"Vzz_1e21_V_per_m2": -0.37, "asymmetry": 0.0, "isotope": "55Mn", "quadrupole_coupling_size_MHz": 2.98, "highest_NQR_line_MHz": 0.895}, "Sb": {"Vzz_1e21_V_per_m2": -1.38, "asymmetry": 0.0, "Vzz_axis": "along c (towards a neighbouring Mn)", "isotope": "121Sb", "quadrupole_coupling_size_MHz": 18.1, "highest_NQR_line_MHz": 5.44}}}, "ground_state": {"method": "r²SCAN", "program": "dft", "energy_above_hull_meV_per_atom": 0, "magnetic_order": "ferrimagnetic", "kind_of_order_is_decided_in_this_method": false}, "notes_on_the_results": {"notes": ["By Löwdin's projections, Sb's p orbital along the axis of Vzz holds 1.42 electrons, and the two across it 1.40 each on average. These counts move charge from anions to cations, so they compare only between sites with like neighbours, and to about 0.03 electron. In our tests an imbalance of under 0.2 electron followed the gradient poorly.", "At Mn1 and Mn2, a coarser mesh of k-points may change the gradient by up to a quarter, or by 0.04 × 10²¹ V/m² where it is small.", "The remaining notes are on the crystal's structure and ground state.", "Learned potentials relaxed some other structures of this formula and put them higher, and DFT didn't calculate them, so one may still be lower.", "The magnetic order is undecided, since the lowest states are too close to rank with confidence."]}, "run_times": {"this_property": ["r²SCAN single point with electric field gradients, 2 runs (6 atoms, spin-polarised): 24 s (1,620 k-points) and 42 s (3,528 k-points) on 16 vCPUs (AMD EPYC).", "r²SCAN single point (6 atoms, 784 k-points, spin-polarised): 45 s on 4 vCPUs (AMD EPYC).", "Together these used 21 vCPU-minutes."]}}